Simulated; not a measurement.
{"material": "amorphous SiO₂/largely crystalline HfO₂ with an oxide layer of Li, at 3.6×10¹⁴ cations/cm²", "family": "thinner and thicker dipole layers between amorphous silica and largely crystalline hafnia", "design": {"dopant": "Li", "codopant": null, "share": 50, "cations": 4}, "added_cations_1e14_per_cm2": {"Li": 3.63}, "method": "Learned potentials made this structure. NEP89 quenched the two films, and PET-MAD relaxed them, and then, with every mass set to 25 u, melted the middle of the stack at 5000 K, held it at 3200 K for 4.5 ps, cooled it to 1400 K in 9 ps and then to 100 K, and relaxed it. r²SCAN at 500 eV (PAW, Γ point, dipole correction) then relaxed it for up to 12 steps, towards 0.12 eV/Å. Atoms tagged 0 stayed where the potentials put them, and those tagged 2 moved as one body. The undoped stacks' and crystalline oxides' values were calculated beforehand in the DFT code, with the same PAW files. A threshold shift is the vacuum step of a blank, which is the same stack with a layer of HfO₂, less this stack's. The blank's layer has as many cations as this one. What HSE06 adds to the blank is taken from a blank with eight. No cell was tested for whether bonds still join the silica to the hafnia.", "check_against_measurements": "At this dose the method failed its check. With La, Al and Y, mean shifts from the blank were 0.165 V off, where predicting no shift gives 0.166, though the three came out in the measured order. From the stack with no layer, which wasn't the check's zero, they were 0.05 V off. The measured values were interpolated or scaled from other doses, and the other elements and quantities are unchecked at this one. No measured shift was compared for Li.", "limits": "There is no silicon channel, gate metal or fixed charge, and the layer was put at the interface by hand. The potentials have no explicit long-range electrostatics. PET-MAD's energies favour large dipoles more than r²SCAN's do, so it probably exaggerates differences between layers. The slab's free faces can set its gap. The melt's height is fixed by an assumed volume for each oxide, which the added thickness mostly repeats.", "note": "This is one small glass. Its step scatters from glass to glass by 0.6 to 1.2 V, depending on the layer, so only the mean of many is a prediction. A state's shares are as the DFT code divides it among the atoms, and another division would give other shares.", "zero_of_the_shifts": "The blank only adds HfO₂ to HfO₂, which should shift nothing, yet its vacuum step lies 0.21 ± 0.05 V from that of the stack with no layer, for an unknown cause. So the zero of these shifts is unsure by about that much, and those from the blank were mostly more negative than the measured ones.", "threshold_shift_of_all_cells_V": {"mean": -0.721, "standard_error": 0.085, "cells": 127, "mean_from_the_stack_with_no_layer": -0.509}, "r2SCAN": {"vacuum_step_hafnia_less_silica_eV": -0.35, "slab_gap_eV": 4.425, "highest_filled_state_shares": {"O": 0.94, "Si": 0.01, "Hf": 0.04, "Li": 0.01}, "lowest_empty_state_shares": {"O": 0.47, "Si": 0.04, "Hf": 0.48, "Li": 0.0}, "threshold_shift_V": -0.31, "largest_force_left_eV_per_angstrom": 0.076, "dopants": {"Li": {"effective_coordination_number": 3.1, "oxygen_bond_angstrom": 1.956, "share_of_its_oxygens_on_Si": 0.25, "share_of_its_oxygens_on_Hf": 0.92}}, "Si_O_Si_bridges": 46, "oxygens_on_one_Si": 4, "O_O_bonds": 0}, "structure_from_the_learned_potentials": {"cell_angstrom": [10.5, 10.5, 27.0], "elements": "O O Si O O Si O O O O Si Si O Si O O Si Si Si O Si O O O Si Si O O O O Si Si O O O O Si O O O O O Si O Si Si O Si O O O O Si O O O O O O O O Si O Si Si Si O O Si O O O O O Hf O O O O O O Hf Hf Hf Hf O Hf Hf O O O O O O O Hf O Hf O O O O O O Hf O Hf Hf O O Hf O Hf O O O O O Hf Hf Hf O O Hf O O O Hf O O O Hf Hf O O Hf O O O O Hf Hf O O Li Li O O Li Li", "tags": "100111001101111001110010100101000110100000010100001100010110011111110101211221212111122111112222212112211222112221221111111122221112212212112222111111", "positions_angstrom": [[6.732, 9.583, 17.327], [4.109, 6.675, 7.46], [1.584, 4.051, 7.984], [9.133, 9.919, 12.26], [7.145, 5.74, 11.208], [1.647, 4.528, 11.154], [2.352, 7.379, 5.707], [8.678, 5.124, 7.601], [3.544, 2.204, 9.959], [8.796, 3.707, 9.73], [1.629, 8.667, 6.428], [7.785, 6.675, 12.4], [0.39, 8.648, 13.55], [1.747, 8.915, 9.645], [6.925, 0.719, 11.901], [1.655, 8.47, 8.054], [7.398, 9.168, 8.517], [3.281, 6.972, 11.408], [8.288, 0.233, 11.162], [2.856, 3.742, 11.921], [3.836, 0.393, 6.285], [2.869, 3.189, 7.516], [3.807, 7.542, 12.822], [0.127, 3.354, 7.819], [5.206, 8.201, 13.439], [7.943, 5.652, 6.237], [7.91, 9.407, 5.417], [0.5, 8.773, 10.701], [6.96, 10.434, 7.596], [2.965, 8.082, 10.295], [5.672, 6.67, 7.88], [6.789, 10.482, 5.976], [5.194, 10.15, 5.735], [2.21, 10.47, 9.672], [3.151, 6.727, 15.761], [5.534, 3.272, 6.642], [10.138, 8.634, 12.108], [0.074, 8.82, 5.94], [6.182, 8.06, 8.576], [6.534, 6.389, 6.549], [7.602, 4.289, 5.364], [2.514, 9.981, 6.033], [3.943, 3.288, 6.286], [4.815, 0.0, 10.4], [9.007, 8.393, 6.142], [5.319, 0.39, 11.912], [3.984, 0.674, 7.891], [2.973, 6.073, 6.454], [8.116, 2.613, 7.267], [3.692, 1.853, 5.532], [0.157, 3.939, 11.655], [1.715, 4.346, 9.575], [9.042, 3.619, 8.115], [3.614, 4.779, 5.632], [7.008, 1.477, 5.331], [4.485, 6.102, 10.827], [8.846, 6.849, 5.59], [1.91, 6.079, 11.55], [8.417, 3.344, 12.574], [8.65, 8.45, 7.741], [5.913, 5.393, 8.848], [3.649, 0.676, 9.455], [9.229, 1.518, 10.831], [9.2, 3.11, 11.184], [4.101, 2.897, 11.304], [5.796, 5.26, 10.466], [9.15, 7.366, 11.856], [5.44, 3.749, 10.95], [7.038, 2.917, 6.101], [7.889, 9.766, 9.93], [1.665, 5.462, 7.206], [4.533, 1.743, 12.342], [0.42, 5.922, 21.662], [8.325, 5.716, 13.608], [10.488, 2.061, 16.116], [8.06, 7.663, 19.654], [5.34, 0.668, 19.849], [8.968, 3.852, 15.557], [8.104, 2.411, 21.608], [4.195, 0.805, 16.069], [0.415, 2.422, 21.668], [10.278, 9.285, 15.461], [2.438, 7.396, 17.509], [7.032, 4.134, 14.244], [2.659, 4.278, 17.603], [0.413, 9.425, 21.669], [6.812, 4.163, 21.235], [5.049, 6.098, 15.947], [8.756, 8.117, 15.678], [5.513, 5.305, 14.044], [5.062, 9.775, 13.019], [6.512, 4.436, 16.239], [8.06, 4.16, 19.65], [8.104, 9.408, 21.614], [5.339, 4.168, 19.845], [1.562, 7.673, 21.24], [0.09, 0.67, 19.851], [2.771, 0.721, 17.431], [2.81, 7.679, 19.653], [5.288, 8.016, 15.007], [6.329, 6.879, 17.181], [8.06, 0.66, 19.656], [5.339, 7.671, 19.847], [1.097, 5.459, 14.195], [5.198, 2.512, 16.286], [0.088, 7.672, 19.853], [4.224, 2.418, 20.134], [6.811, 7.663, 21.238], [6.347, 2.301, 14.591], [6.784, 2.234, 17.506], [1.56, 0.673, 21.243], [8.109, 5.907, 21.608], [9.475, 2.417, 20.137], [3.978, 2.442, 18.053], [5.663, 2.416, 21.662], [2.856, 9.424, 21.613], [4.027, 5.883, 18.008], [1.548, 2.617, 17.239], [10.124, 4.378, 13.864], [7.979, 7.803, 17.469], [8.099, 4.102, 17.489], [1.076, 0.331, 16.268], [3.875, 4.084, 15.934], [7.954, 0.527, 17.568], [2.811, 4.171, 19.649], [2.861, 5.923, 21.604], [2.858, 2.426, 21.611], [9.477, 5.917, 20.136], [8.976, 0.617, 15.711], [0.454, 2.658, 14.322], [1.379, 5.726, 17.784], [9.473, 9.42, 20.14], [6.809, 0.663, 21.24], [3.474, 9.347, 17.86], [5.667, 5.916, 21.659], [4.228, 5.92, 20.131], [9.335, 2.452, 17.9], [0.089, 4.168, 19.851], [8.89, 5.885, 17.937], [9.3, 9.491, 18.026], [1.565, 4.17, 21.238], [4.223, 9.42, 20.138], [5.662, 9.416, 21.666], [2.81, 0.677, 19.656], [7.622, 0.979, 14.202], [2.862, 4.895, 14.436], [6.61, 7.737, 12.727], [1.032, 8.151, 16.35], [5.06, 9.398, 16.456], [1.64, 7.181, 14.64]]}, "structure_after_r2SCAN": {"cell_angstrom": [10.5, 10.5, 27.0], "elements": "O O Si O O Si O O O O Si Si O Si O O Si Si Si O Si O O O Si Si O O O O Si Si O O O O Si O O O O O Si O Si Si O Si O O O O Si O O O O O O O O Si O Si Si Si O O Si O O O O O Hf O O O O O O Hf Hf Hf Hf O Hf Hf O O O O O O O Hf O Hf O O O O O O Hf O Hf Hf O O Hf O Hf O O O O O Hf Hf Hf O O Hf O O O Hf O O O Hf Hf O O Hf O O O O Hf Hf O O Li Li O O Li Li", "tags": "100111001101111001110010100101000110100000010100001100010110011111110101211221212111122111112222212112211222112221221111111122221112212212112222111111", "positions_angstrom": [[6.644, 9.187, 17.077], [4.109, 6.675, 7.46], [1.584, 4.051, 7.984], [9.128, 9.803, 12.22], [7.146, 5.592, 11.145], [1.645, 4.492, 11.149], [2.352, 7.379, 5.707], [8.678, 5.124, 7.601], [3.488, 2.153, 9.951], [8.769, 3.635, 9.705], [1.629, 8.667, 6.428], [7.783, 6.516, 12.335], [0.378, 8.429, 13.426], [1.744, 8.879, 9.633], [6.959, 0.695, 11.817], [1.655, 8.47, 8.054], [7.398, 9.168, 8.517], [3.277, 6.924, 11.335], [8.33, 0.167, 11.128], [2.852, 3.698, 11.919], [3.836, 0.393, 6.285], [2.869, 3.189, 7.516], [3.81, 7.554, 12.707], [0.127, 3.354, 7.819], [5.237, 8.095, 13.341], [7.943, 5.652, 6.237], [7.91, 9.407, 5.417], [0.466, 8.687, 10.624], [6.96, 10.434, 7.596], [2.976, 8.029, 10.219], [5.672, 6.67, 7.88], [6.789, 10.482, 5.976], [5.194, 10.15, 5.735], [2.206, 10.429, 9.688], [3.096, 6.426, 15.445], [5.534, 3.272, 6.642], [10.107, 8.49, 12.019], [0.074, 8.82, 5.94], [6.182, 8.06, 8.576], [6.534, 6.389, 6.549], [7.602, 4.289, 5.364], [2.514, 9.981, 6.033], [3.943, 3.288, 6.286], [4.829, -0.048, 10.371], [9.007, 8.393, 6.142], [5.356, 0.336, 11.881], [3.984, 0.674, 7.891], [2.973, 6.073, 6.454], [8.116, 2.613, 7.267], [3.692, 1.853, 5.532], [0.168, 3.823, 11.561], [1.751, 4.332, 9.565], [9.042, 3.619, 8.115], [3.614, 4.779, 5.632], [7.008, 1.477, 5.331], [4.453, 6.001, 10.795], [8.846, 6.849, 5.59], [1.898, 6.054, 11.494], [8.428, 3.155, 12.454], [8.65, 8.45, 7.741], [5.913, 5.393, 8.848], [3.642, 0.631, 9.456], [9.316, 1.396, 10.727], [9.249, 2.98, 11.095], [4.076, 2.83, 11.285], [5.771, 5.172, 10.442], [9.114, 7.236, 11.744], [5.418, 3.647, 10.878], [7.038, 2.917, 6.101], [7.91, 9.701, 9.921], [1.665, 5.462, 7.206], [4.508, 1.656, 12.302], [0.318, 5.526, 21.347], [8.296, 5.505, 13.5], [10.399, 1.709, 15.872], [7.958, 7.267, 19.338], [5.238, 0.272, 19.533], [8.878, 3.529, 15.352], [8.003, 2.015, 21.293], [4.089, 0.445, 15.73], [0.313, 2.026, 21.352], [10.141, 8.941, 15.336], [2.356, 7.007, 17.21], [6.979, 3.851, 14.013], [2.567, 3.877, 17.292], [0.311, 9.028, 21.354], [6.71, 3.766, 20.92], [4.968, 5.764, 15.683], [8.628, 7.73, 15.366], [5.466, 5.021, 13.769], [5.198, 9.699, 12.987], [6.379, 4.072, 15.98], [7.958, 3.764, 19.335], [8.003, 9.012, 21.299], [5.238, 3.771, 19.53], [1.46, 7.277, 20.924], [-0.012, 0.274, 19.536], [2.69, 0.34, 17.12], [2.708, 7.283, 19.338], [5.277, 7.756, 14.876], [6.262, 6.442, 16.957], [7.958, 0.263, 19.34], [5.238, 7.274, 19.532], [1.075, 5.23, 13.929], [5.091, 2.152, 15.957], [-0.014, 7.276, 19.538], [4.122, 2.022, 19.819], [6.709, 7.267, 20.923], [6.323, 2.003, 14.311], [6.673, 1.845, 17.183], [1.458, 0.276, 20.928], [8.008, 5.511, 21.293], [9.374, 2.021, 19.822], [3.901, 2.057, 17.728], [5.562, 2.02, 21.347], [2.754, 9.028, 21.298], [3.934, 5.482, 17.685], [1.441, 2.221, 17.022], [10.081, 4.156, 13.755], [7.885, 7.404, 17.171], [7.97, 3.732, 17.216], [0.99, -0.012, 15.993], [3.766, 3.714, 15.6], [7.833, 0.158, 17.277], [2.709, 3.774, 19.334], [2.759, 5.526, 21.288], [2.756, 2.029, 21.296], [9.376, 5.52, 19.821], [8.877, 0.284, 15.438], [0.429, 2.429, 14.14], [1.296, 5.326, 17.416], [9.372, 9.023, 19.825], [6.707, 0.266, 20.925], [3.406, 8.974, 17.56], [5.565, 5.52, 21.344], [4.126, 5.523, 19.816], [9.217, 2.07, 17.62], [-0.012, 3.771, 19.536], [8.815, 5.497, 17.644], [9.239, 9.113, 17.662], [1.463, 3.774, 20.922], [4.121, 9.024, 19.823], [5.56, 9.019, 21.351], [2.709, 0.28, 19.341], [7.591, 0.664, 13.982], [2.81, 4.601, 14.15], [6.618, 7.601, 12.619], [0.933, 7.79, 16.126], [4.956, 9.07, 16.248], [1.596, 6.968, 14.372]]}, "run_times": ["melt and quench of 2 cells with the learned potential PET-MAD, 64 runs (150 atoms): 2,123 to 4,184 s each on 4 vCPUs (AMD EPYC, Intel Xeon).", "r²SCAN relaxation, 127 runs (150 atoms): 63 to 584 s each on 16 vCPUs (AMD EPYC, Intel Xeon).", "HSE06 single point, 4 runs (150 atoms): 293 to 664 s each on 16 vCPUs (AMD EPYC)."]}